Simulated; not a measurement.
{"formula": "Dy2(CO3)3", "space_group": "I2_13", "property": "electric field gradients and quadrupole couplings", "method": {"name": "r²SCAN", "program": "our DFT code", "known_error": "In our tests on 74 crystals, 83 quadrupole couplings of various elements lay typically 10% from the measured ones, and within 25% four times in five, though small ones can be far off."}, "notes": ["The gradients are for atoms at rest. Vzz is the tensor's principal value of largest size. A coupling is the size of eQVzz/h, for the isotope's tabulated quadrupole moment Q (Stone, IAEA, INDC(NDS)-0833, 2021). A site's number counts its element's sites in the structure's order.", "Any hyperfine field from the 4f moments of Dy is left out.", "The remaining notes are on the crystal's structure and ground state.", "Dy is calculated as trivalent, with its 4f electrons held in the core, so their moment and levels are left out. Its PAW file is pslibrary's, regenerated with an added f projector that was set by agreement with VASP.", "The gap in r²SCAN is usually too narrow, but the 4f levels that are left out, above all Pr's and Tb's, can really lie inside a wide gap, and make the real one narrower still."], "structure": {"cell": {"a": 9.097}, "sites": [["Dy", "8a", 0.0281, 0.0281, 0.0281], ["C", "12b", 0.3373, 0, 0.25], ["O", "12b", 0.4784, 0, 0.25], ["O", "24c", -0.0029, 0.1275, 0.2693]], "relaxed_in": "r²SCAN", "starting_structure": "a guess, made by putting other elements into another crystal's structure, and relaxing or resizing it with learned potentials"}, "values": {"sites": {"Dy": {"Vzz_1e21_V_per_m2": null}, "C": {"Vzz_1e21_V_per_m2": 2.95, "asymmetry": 0.15}, "O1": {"Vzz_1e21_V_per_m2": 10.4, "asymmetry": 0.6, "Vzz_axis": "along ⟨100⟩ (towards a neighbouring C)", "isotope": "17O", "quadrupole_coupling_size_MHz": 6.44, "highest_NQR_line_MHz": 1.82}, "O2": {"Vzz_1e21_V_per_m2": 11.0, "asymmetry": 0.62, "Vzz_axis": "towards a neighbouring C", "isotope": "17O", "quadrupole_coupling_size_MHz": 6.79, "highest_NQR_line_MHz": 1.91}}}, "ground_state": {"method": "r²SCAN", "program": "our DFT code", "energy_above_hull_meV_per_atom": 0, "magnetic_order_without_4f_moments": "none"}, "notes_on_the_results": {"notes": ["In 10²¹ V/m², Vzz comes out as +9.61 (asymmetry 0.00) at Dy. That isn't given as a value, since the 4f electrons are frozen as a round shell, which leaves out their own gradient.", "By Löwdin's projections, O1's p orbital along the axis of Vzz holds 1.44 electrons, and the two across it 1.70 each on average; O2's p orbital along the axis of Vzz holds 1.43 electrons, and the two across it 1.71 each on average. These counts move charge from anions to cations, so they compare only between sites with like neighbours, and to about 0.03 electron. In our tests such counts followed large changes of a gradient, but not always those of about 10%."]}, "run_times": {"this_property": ["Our DFT code, r²SCAN single point with electric field gradients (28 atoms, 5×5×5 k-mesh): 19 s on 4 vCPUs (Intel Xeon).", "Our DFT code, r²SCAN single point (28 atoms, 5×5×5 k-mesh): 38 s on 4 vCPUs (Intel Xeon).", "Together these used 3.8 vCPU-minutes."]}}